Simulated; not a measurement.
{"formula": "Ag4Au8In", "space_group": "Pmm2", "property": "orbital make-up of the electronic states", "method": {"name": "r²SCAN, with Löwdin's projections of the states", "program": "our DFT code", "known_error": "In our tests on 61 crystals, our DFT code and VASP agreed within 0.05 eV on a centre and 1 point on a share nine times in ten, but another choice of orbitals often changes a share by 10 to 60% of itself, and typically moves a centre by 0.1 eV, or by 0.3 for an early metal's d and 0.7 for a metal's p."}, "notes": ["Our DFT code projects the states on free atoms' orbitals, made orthogonal by Löwdin's method, and our own script averages over energy, so counts and shares are approximate.", "A shell's centre is the mean energy of the middle 80% of its filled states, over all its element's atoms, and its marks are the means around their 10% and 90% points. Its count includes its share of the bonds, so a formally empty shell has one too.", "Energies are from the Fermi level, and states are counted down to −12 eV, or −17 for In 5s and In 5p. A shell may have gaps between its marks, so its centre is a mean and needn't be a level. Weight in a distant band can pull a mark far out, and the centre too.", "Densities of states are of both spins, and are converged to about 5%, except beside narrow peaks and in dips. Those at the Fermi level are averaged over about 0.1 eV, so beside a steep edge they take in its tail.", "These states are calculated without spin–orbit coupling, which would split Au 5d and In 5p."], "caution": "Some of these results are doubtful; see the notes after them.", "structure": {"cell": {"a": 2.897, "b": 4.711, "c": 17.735}, "sites": [["Ag", "1a", 0, 0, 0], ["Ag", "1b", 0, 0.5, 0.1912], ["Ag", "1c", 0.5, 0, 0.4284], ["Ag", "1d", 0.5, 0.5, 0.6309], ["Au", "1a", 0, 0, 0.2856], ["Au", "1a", 0, 0, 0.5701], ["Au", "1b", 0, 0.5, 0.4807], ["Au", "1b", 0, 0.5, 0.9023], ["Au", "1c", 0.5, 0, 0.1421], ["Au", "1c", 0.5, 0, 0.8585], ["Au", "1d", 0.5, 0.5, 0.0485], ["Au", "1d", 0.5, 0.5, 0.3349], ["In", "1a", 0, 0, 0.7236]], "relaxed_in": "r²SCAN", "starting_structure": "a calculated one from the Alexandria database"}, "values": {"filled_shells": {"Ag 4d": {"electrons_per_atom": 9.9, "centre_eV": -4.59, "lower_mark_eV": -6.2, "upper_mark_eV": -2.9}, "Au 5d": {"electrons_per_atom": 9.8, "centre_eV": -4.28, "lower_mark_eV": -6.2, "upper_mark_eV": -2.5}, "In 5s": {"electrons_per_atom": 1.3, "centre_eV": -5.79, "lower_mark_eV": -8.6, "upper_mark_eV": -1.3}, "In 5p": {"electrons_per_atom": 2.3, "centre_eV": -3.39, "lower_mark_eV": -7.2, "upper_mark_eV": -0.4}}, "states_at_the_fermi_level_per_eV_per_atom": 0.27, "mean_states_per_eV_per_atom_in_ranges_from_the_fermi_level": {"−1.5 to 0 eV": 0.28, "−0.3 to 0 eV": 0.27, "0 to 0.3 eV": 0.28, "0 to 1.5 eV": 0.27}, "shares_at_the_fermi_level_percent": {"Au 5d": 17, "In 5p": 15, "Ag 4d": 5, "In 5s": 2, "the rest": 61}, "states_at_the_fermi_level_per_eV_per_atom_of_its_element": {"Ag 4d": 0.044, "Au 5d": 0.075, "In 5s": 0.077, "In 5p": 0.51}}, "ground_state": {"method": "r²SCAN", "program": "our DFT code", "energy_above_hull_meV_per_atom": 66, "magnetic_order": "none"}, "notes_on_the_results": {"notes": ["Within 1.5 eV of the Fermi level the density of states, per eV and atom and averaged over about 0.1 eV, is highest (0.30) at −0.95 eV. Within 1.5 eV of the Fermi level it is lowest (0.25) at +1.40 eV.", "The rest of the states lies in shells that aren't named, such as most elements' outer s, or in no orbital, as between the atoms. At the Fermi level it is so large that the named shells are a poor description. Most metals' empty p shells aren't projected on, so their neighbours' counts and shares take in part of that weight."]}, "run_times": {"this_property": ["Our DFT code, r²SCAN single point with density of states (13 atoms, 288 k-points, 1,288-point k-mesh for the density of states): 2.8 min on 16 vCPUs (Intel Xeon)."]}}